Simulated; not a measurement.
{"material": "amorphous ZnSnO₃", "defect": "F in place of O", "method": "These results are calculated by density functional theory, in the hybrid HSE06 unless a key names another functional. The film is modelled by 6 periodic cells, with no surface, which were chosen from 8 for a low energy and a wide gap. First the learned potential PET-MAD-S 1.6 quenched them from the melt at about 60 K/ps, with springs to keep hot anions from pairing. r²SCAN then aged each by keeping whichever of over 100 local disturbances lowered it, and r²SCAN+rVV10 relaxed it to zero stress. Plain r²SCAN then relaxed its atoms once more. Each site is a random O atom of a cell. The film only relaxes about the defect, and isn't melted or annealed with it, so an impurity that was there during growth may be bonded otherwise. Our plane-wave PAW DFT code relaxed each charge at fixed volume and spin, first in r²SCAN (500 eV) from distorted starts and from the neighbouring charges' structures, and then in HSE06 (450 eV) from the best of those, at the k-point (¼, ¼, ¼), with Γ too for the band edges. Spin–orbit coupling and zero-point motion are left out. Charged cells have Kumagai and Oba's correction, and vertical levels that of Gake et al., both in our own code, with the film's dielectric constants from perturbation theory in r²SCAN, at Γ in one to three of its cells.", "known_error": "In our tests, mostly on vacancies, H and main-group guests in oxides and nitrides, a site's thermodynamic level in HSE06 moved by 0.05 eV in VASP at the same structures (root mean square), by 0.2 in a cell four times as large, and by 0.2 with 60% more starts, which moved a mean of six sites by 0.1. Most hardly moved, and a few by 1 eV or more. Those starts moved HSE06's vertical levels by 0.4 eV, and formation energies in both HSE06 and r²SCAN by 0.2, apart from two sites in Si₃N₄. Where we compared them, HSE06's gaps of such cells lay from about 1.5 eV under measured ones (SiO₂ and AlN) to about 1 over (Nb₂O₅), so whether a level near an edge is in a real film's gap isn't settled.", "check_against_measurements": "In HSE06, eleven vertical levels in amorphous oxides were 0.9 eV from measured absorption, photoemission and detrapping energies (root mean square), which misses our bar of 0.6, though an absorption also has the attraction that these leave out. The error in a change was 1.2 eV, against 2.1 for predicting none. HSE06's thermodynamic levels in two silicate glasses failed against redox potentials in melts: under 80% of pairs were in order, and changes were worse than predicting none. A melt compensates each charge and these cells don't, and the errors follow the defect's charge, by about 1 eV for each unit.", "definitions": "A level is the Fermi level at which two relaxed charges are equal in energy, whatever barrier lies between them. A vertical level keeps the atoms of its first charge, and has no attraction between electron and hole. Each method's edges are its own highest filled and lowest empty levels of the same cell with nothing added. They can be tail states, and they and the film's own traps can lie on the miscoordinated atoms that a fast quench leaves. U is the level at which a charge gains an electron less that at which it loses one. It is given only at sites where every carrier is on or beside the defect, so its mean needn't be the difference of the mean levels. A carrier counts as spread if under about half of it lies in a sphere of 15 atoms' volume. So small a cell can't hold a shallow, hydrogen-like state. A state with no unpaired electron is spin-restricted. Each method has its own state of each charge, which is the lowest that it found, except that one with a spread carrier has to be 0.7 eV lower to count, and one with a carrier trapped elsewhere 0.5 eV. Charges that weren't tried can be lower, as the film itself can trap further carriers. A bond is any contact within 0.45 Å of the covalent radii's sum that no third atom bridges at over 80°. Formation energies have the Fermi level at the method's own valence edge, and exchange atoms with F₂ molecules and O₂ molecules. They leave out what the glass itself gained, where undoing the defect shows a gain. An atom's spin or share is that in its Voronoi cell.", "charges_tried": ["+1", "0", "−1"], "site": "1 of 6", "place_angstrom": [3.15, 5.47, 6.84], "bonds_of_the_O_that_was_there_in_r2scan": "Sn at 2.01, Zn at 2.08, Zn at 2.08, Sn at 2.11 Å", "the_host_cells_atoms_by_number_of_bonds_in_r2scan": {"O": {"2": 1, "3": 37, "4": 25}, "Sn": {"4": 1, "5": 3, "6": 17}, "Zn": {"4": 13, "5": 8}}, "structure_before_relaxing_made_from_the_r2scan_host": {"lattice_angstrom": [[10.799, 0.252, 0.291], [0.252, 10.941, -0.074], [0.291, -0.074, 10.643]], "positions_angstrom": {"O1": [6.51, 0.92, 1.59], "O2": [8.51, 8.46, 8.79], "O3": [3.35, 7.03, 10.05], "O4": [1.83, 7.25, 5.17], "O5": [8.7, 5.5, 8.69], "O6": [9.95, 6.02, 1.6], "O7": [6.91, 10.3, 9.82], "O8": [4.83, 1.74, 10.33], "O9": [7.88, 2.51, 9.58], "O10": [3.38, 1.54, 7.78], "O11": [5.25, 3.6, 7.55], "O12": [9.6, 1.03, 5.96], "O13": [0.93, 9.76, 4.57], "O14": [3.6, 4.59, 0.73], "O15": [1.62, 7.01, 1.68], "O16": [9.94, 3.93, 10.55], "O17": [7.92, 3.6, 6.75], "O18": [5.85, 6.64, 6.92], "O19": [7.98, 9.49, 5.99], "O20": [0.37, 5.46, 3.86], "O21": [3.72, 10.07, 10.21], "O22": [7.04, 3.66, 1.33], "O23": [10.04, 3.41, 4.67], "O24": [1.67, 1.72, 10.28], "O25": [6.2, 4.75, 9.78], "O26": [8.6, 6.66, 6.14], "O27": [9.25, 11.02, 8.39], "O28": [8.6, 8.75, 1.28], "O29": [1.96, 3.29, 6.01], "O30": [10.8, 5.48, 7.01], "O31": [9.49, 2.58, 2.19], "O32": [4.8, 1.53, 5.27], "O33": [3.21, 10.28, 5.42], "O34": [1.3, 3.38, 1.96], "O35": [5.71, 9.14, 1.21], "O36": [1.4, 10.39, 7.95], "O37": [10.59, 8.8, 6.87], "O38": [5.91, 4.59, 4.98], "O39": [3.18, 5.03, 4.1], "O40": [9.2, 10.91, 3.46], "O41": [5.79, 10.15, 3.89], "O42": [6.98, 7.64, 3.64], "O43": [5.98, 7.48, 9.57], "O44": [0.38, 8.91, 0.02], "O45": [1.98, 4.32, 9.0], "O46": [11.11, 6.68, 9.24], "O47": [5.64, 9.64, 7.41], "O48": [2.97, 8.11, 7.64], "O49": [1.06, 10.74, 1.96], "O50": [4.67, 7.82, 4.86], "O51": [1.94, 1.51, 4.16], "O52": [9.42, 0.45, 0.53], "O53": [4.78, 3.0, 2.86], "O54": [8.41, 5.19, 3.49], "O55": [4.76, 6.61, 2.02], "O56": [3.22, 8.94, 2.57], "O57": [7.09, 2.25, 4.18], "O58": [9.94, 8.42, 3.5], "O59": [6.85, 1.24, 7.35], "O60": [3.83, 0.55, 2.27], "O61": [10.58, 2.77, 7.88], "O62": [7.37, 6.58, 0.84], "Sn63": [2.48, 10.59, 3.38], "Sn64": [10.82, 4.52, 8.84], "Sn65": [9.68, 7.17, 7.73], "Sn66": [8.8, 1.93, 7.72], "Sn67": [8.12, 4.8, 10.51], "Sn68": [9.74, 9.96, 5.19], "Sn69": [7.51, 10.16, 7.87], "Sn70": [2.51, 0.41, 9.1], "Sn71": [6.2, 2.79, 5.97], "Sn72": [8.1, 1.92, 0.8], "Sn73": [10.1, 9.98, 1.9], "Sn74": [10.3, 4.42, 2.87], "Sn75": [1.59, 5.22, 5.44], "Sn76": [5.09, 10.94, 0.46], "Sn77": [5.5, 1.13, 3.38], "Sn78": [1.82, 8.97, 6.3], "Sn79": [7.45, 8.41, 10.55], "Sn80": [4.7, 6.2, 0.04], "Sn81": [5.17, 8.38, 2.98], "Sn82": [8.53, 7.08, 2.59], "Sn83": [4.56, 5.96, 5.49], "Zn84": [5.11, 9.93, 5.66], "Zn85": [2.45, 8.61, 0.64], "Zn86": [6.69, 4.13, 3.25], "Zn87": [0.41, 2.14, 5.58], "Zn88": [4.82, 8.05, 8.12], "Zn89": [9.0, 1.83, 4.1], "Zn90": [2.35, 6.45, 8.49], "Zn91": [0.93, 7.38, 3.45], "Zn92": [10.67, 10.22, 9.44], "Zn93": [3.22, 3.55, 7.62], "Zn94": [0.45, 1.55, 1.29], "Zn95": [11.11, 7.16, 0.51], "Zn96": [2.97, 1.35, 5.91], "Zn97": [5.0, 3.22, 0.96], "Zn98": [6.78, 5.19, 7.82], "Zn99": [5.9, 2.32, 8.89], "Zn100": [7.08, 7.7, 5.61], "Zn101": [2.95, 5.79, 2.3], "Zn102": [2.87, 3.06, 3.32], "Zn103": [9.0, 4.88, 5.54], "Zn104": [2.08, 3.57, 0.09], "F105": [3.15, 5.47, 6.84]}}, "gap_in_hse06_ev": 2.4, "gap_in_r2scan_ev": 1.2, "levels": [{"charges": "+1/0", "above_valence_edge_in_hse06_ev": null, "below_conduction_edge_in_hse06_ev": null, "notes_on_hse06": ["Here there is no value, as a carrier is spread over the cell at charge 0."]}, {"charges": "0/−1", "above_valence_edge_in_hse06_ev": null, "below_conduction_edge_in_hse06_ev": null, "notes_on_hse06": ["Here there is no value, as a carrier is spread over the cell at charge 0 and −1."]}], "states_in_hse06": [{"charge": "+1", "unpaired_electrons": 0, "lowest_of_the_charges_tried_at_fermi_levels": "throughout the gap", "formation_energy_in_hse06_ev": -2.94, "formation_energy_in_r2scan_ev": -2.04, "correction_included_in_hse06_ev": 0.11, "bonds_of_the_added_F": "Sn at 2.05, Zn at 2.24, Sn at 2.27 Å", "unpaired_electrons_tried_in_either_method": [0], "starts": {"HSE06": 1, "r²SCAN": 6}, "largest_force_ev_per_angstrom": 0.011, "relaxed_positions_of_atoms_that_moved_over_0.15_angstrom": {"Sn83": [4.66, 5.96, 5.3], "Zn90": [2.24, 6.53, 8.69], "F105": [3.31, 5.5, 6.77]}}, {"charge": "0", "unpaired_electrons": 1, "carriers": "some spread over the cell", "bonds_of_the_added_F": "Sn at 2.05, Sn at 2.28 Å", "atoms_with_most_spin": [{"atom": "Sn72", "spin": 0.03, "from_the_added_atom_angstrom": 7.8, "bonds": "O at 1.99, O at 2.03, O at 2.04, O at 2.07, O at 2.10 Å"}], "unpaired_electrons_tried_in_either_method": [1], "starts": {"HSE06": 3, "r²SCAN": 10}, "largest_force_ev_per_angstrom": 0.009, "relaxed_positions_of_atoms_that_moved_over_0.15_angstrom": {"Sn83": [4.66, 5.96, 5.3], "Zn90": [2.24, 6.53, 8.69], "F105": [3.31, 5.5, 6.78]}}, {"charge": "−1", "unpaired_electrons": 0, "carriers": "some spread over the cell", "bonds_of_the_added_F": "Sn at 2.05, Sn at 2.29 Å", "other_minima": [{"uncorrected_energy_over_this_in_hse06_ev": 0.77, "unpaired_electrons": 2}], "unpaired_electrons_tried_in_either_method": [0, 2], "starts": {"HSE06": 2, "r²SCAN": 17}, "largest_force_ev_per_angstrom": 0.008, "relaxed_positions_of_atoms_that_moved_over_0.15_angstrom": {"Sn83": [4.66, 5.97, 5.31], "Zn90": [2.25, 6.53, 8.69], "F105": [3.32, 5.51, 6.79]}}]}